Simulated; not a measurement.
{"formula": "Dy2O3", "space_group": "Ia-3", "property": "the gap in a hybrid made for molecules, with unscreened exchange at long range", "method": {"name": "a long-range corrected hybrid, starting from the crystal as relaxed in r²SCAN", "program": "dft", "settings": {"hybrid": "CAM-B3LYP"}, "run_in": "CAM-B3LYP", "as_run": ["The DFT code calculated the crystal as relaxed in r²SCAN, with no atom moved, in CAM-B3LYP, which has 19% exact exchange at short range and 65% at long range, with parameters fitted to molecules."], "in_general": "CAM-B3LYP (Yanai et al., 2004) and LC-ωPBE (Vydrov and Scuseria, 2006) lack a crystal's screening. Spin–orbit coupling and zero-point motion are left out. Allowing for those, in our tests CAM-B3LYP's gaps were 1 to 3 eV too wide in semiconductors and main-group oxides, and LC-ωPBE's 4 to 5, reaching 5 and 7 with partly filled d shells. CAM-B3LYP was within about 1 eV in alkali halides and alkaline-earth fluorides. The DFT code gives the levels and the moments. Our own scripts find the band edges, taking levels between the k-mesh's points from a like hybrid of shorter range.", "caveats": ["The 4f electrons of Dy are held in the core, so these bands lack their levels, some of which may really lie inside a gap.", "Our PAW files hold the 4f electrons of Dy in the core, as those of a trivalent ion, so its 4f moments and levels are left out unless a method treats that shell by name."]}, "notes": ["The DFT code calculated the crystal as relaxed in r²SCAN, with no atom moved, in CAM-B3LYP, which has 19% exact exchange at short range and 65% at long range, with parameters fitted to molecules.", "The 4f electrons of Dy are held in the core, so these bands lack their levels, some of which may really lie inside a gap."], "values": {"band_gap_by_CAM-B3LYP_in_eV": 8.6}, "structure": {"cell": {"a": 10.598}, "sites": [["Dy", "8a", 0, 0, 0], ["Dy", "24d", 0.2825, 0, 0.25], ["O", "48e", 0.0986, 0.141, 0.6295]], "relaxed_in": "r²SCAN", "starting_structure": "a calculated one from the Materials Project"}, "notes_on_the_results": {"notes": ["Band gap (CAM-B3LYP): 8.60 eV, indirect, from a point near k = (0.5, 0, 0) to Γ. At their nearest, the two edges' k-points lie 0.30 Å⁻¹ apart. The least direct gap is 8.63 eV, at Γ. r²SCAN's own gap is 4.50 eV, and its least direct gap is 4.52 eV. Here k is in the reciprocal axes of the conventional cell."]}, "run_times": {"this_calculation": ["CAM-B3LYP single point (40 atoms, 2×2×2 k-mesh): 65 s on 16 vCPUs (AMD EPYC).", "The DFT code, double-range-separated hybrid single point with band energies (40 atoms, 2×2×2 k-mesh, bands at 2 k-points): 3.0 min on 16 vCPUs (AMD EPYC).", "Together these used 66 vCPU-minutes."]}}